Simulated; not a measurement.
{"formula": "MgInGaSe4", "space_group": "I-4", "property": "Pockels effect", "method": {"name": "r²SCAN perturbation theory for χ⁽²⁾, the Raman tensors and the Born charges, and r²SCAN+rVV10 finite displacements for the vibrations at Γ, in a clamped cell at 0 K and at low optical frequency", "program": "The DFT code, with our own scripts for combining those by Veithen, Gonze and Ghosez's formula", "known_error": "In our tests on ten bulk crystals with gaps over 1.5 eV in r²SCAN, a main entry was typically 16% from the measured one and 0.6 to 1.3 times it, but three or four times off against films of AlN and GaN, and other entries were rougher."}, "notes": ["r is in Voigt's notation, with x, y and z along a, b and c. Symmetry gives the entries that aren't listed, and all change sign in the inverted crystal.", "Each largest value is over all polarisations of the light and directions of the field. The field's sense, which isn't given, is the one that makes r positive, and its parts' signs follow that.", "A field E changes the refractive index n by −n³rE/2.", "The remaining notes are on the crystal's structure and ground state.", "The gap in r²SCAN+rVV10 is typically 20 to 30% too narrow, by our tests."], "values": {"largest_r_pm_per_V": 3.99, "largest_n3r_pm_per_V": 55.9, "largest_n3r_over_the_permittivity_along_the_field_pm_per_V": 6.43, "of_the_largest_r": {"light_polarised": "at θ = 51° from z and φ = 43° from x", "field": "at θ = 62° from z and φ = 48° from x", "electrons_part_pm_per_V": 3.31, "ions_part_pm_per_V": 0.68, "clamped_permittivity_along_the_field": 8.71, "vibrations_that_give_most": [{"frequency_cm-1": 71, "part_pm_per_V": 1.08, "kinetic_energy": "65% on Se and 25% on In"}, {"frequency_cm-1": 207, "part_pm_per_V": -0.31, "kinetic_energy": "58% on Se and 39% on In"}, {"frequency_cm-1": 215, "part_pm_per_V": -0.25, "kinetic_energy": "62% on Se, 27% on Ga and 11% on In"}]}, "r_pm_per_V": {"r41": 3.62, "r63": 3.04, "r13": 0.25, "r51": -0.03}, "electrons_parts_pm_per_V": {"r41": 2.85, "r63": 2.98, "r13": 0.02, "r51": 0.02}, "ions_parts_pm_per_V": {"r41": 0.76, "r63": 0.07, "r13": 0.24, "r51": -0.05}, "refractive_indices_for_light_polarised": {"across c": 2.39, "along c": 2.441}}, "structure": {"cell": {"a": 5.873, "c": 10.936}, "sites": [["Mg", "2a", 0, 0, 0], ["In", "2b", 0, 0, 0.5], ["Ga", "2c", 0, 0.5, 0.25], ["Se", "8g", 0.2461, 0.2509, 0.8594]], "relaxed_in": "r²SCAN+rVV10", "starting_structure": "a calculated one from the Alexandria database"}, "ground_state": {"method": "r²SCAN+rVV10", "program": "dft", "energy_above_hull_meV_per_atom": 7, "magnetic_order": "none"}, "notes_on_the_results": {"notes": ["The electrons' response keeps r²SCAN's own gap, which is about 2.3 eV on its k-mesh, though a mesh can miss the band edges. The cell is clamped, as above its acoustic resonances, so the part that a piezoelectric strain adds is left out.", "The product n³r is largest for about the same light and field as r.", "The ratio of n³r to the clamped permittivity along the field is largest for about the same light and field as r."]}, "run_times": {"this_property": ["r²SCAN DFPT Raman tensors and χ⁽²⁾ with their ground state (7 atoms, 4×4×4 k-mesh, 6×6×6 k-mesh for the density and further k-points of its own for the field's response): 4.0 min on 16 vCPUs (Intel Xeon).", "r²SCAN+rVV10 finite-difference Γ-point phonons with their ground state (7 atoms, 75 k-points): 27 s on 16 vCPUs (AMD EPYC).", "r²SCAN DFPT permittivity and Born charges with their ground state (7 atoms, 75 k-points, further k-points of its own for the field's response): 22 s on 16 vCPUs (AMD EPYC).", "Together these used 77 vCPU-minutes."]}}